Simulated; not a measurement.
{"material": "amorphous Y₀.₈Ga₀.₂O₀.₉₁N₀.₃₉ on 4H-SiC", "family": "amorphous insulators on GaN and silicon carbide", "design": {"channel": "4H-SiC", "host": "Y", "guest": "Ga", "share": 0.2, "nitrogen": 0.3}, "what": "one periodic stack of amorphous Y₀.₈Ga₀.₂O₀.₉₁N₀.₃₉ and 4H-SiC(0001), with two interfaces", "formula": "Ga9Y36C120H24N21O48Si120", "method": "Quenched from the melt with the learned potential PET-MAD, and partly relaxed in r²SCAN with the channel's inner planes held. The barriers use this stack's line-up, HSE06 edges for the channel, and dielectric-dependent PBE0 edges for the vibrating glass. The channel is two mirrored halves, whose backs are capped with hydrogen and face each other across a gap.", "check_against_measurements": {"summary": "Barriers for holes were compared with 18 photoemission values from three groups, mostly of simple oxides on GaN. A change of insulator within one group's values was 0.63 eV off, against 1.03 eV for predicting no change, but among the metal oxides alone it was hardly better than predicting no change. Barriers for electrons failed the same check (1.6 eV off, no better than no change), and oxynitrides, the interface's own dipole and the other properties are unchecked.", "properties": {"barrier for holes": {"bar": "missed, with an error in a change of 0.63 eV, where 0.5 was allowed and predicting no change gives 1.03", "least_change_taken_as_resolved": "0.65 eV"}}, "failed": {"barrier for electrons": "an error in a change of 1.63 eV, against a bar of 0.50 and 1.60 for predicting no change"}}, "known_limit": "Against 12 measured cases on GaN and SiC, ten of this method's conduction edges were within about 0.8 eV, as often high as low. MgO's was about 3 eV too low, and that of an oxide of Al and Ti 1.5 eV too high. So a change in the barrier for electrons between insulators was no better than predicting none.", "caveats": ["By our own rule, a cell is partly crystallised if its cations' strongest Bragg peak is over half a perfect crystal's. Glassy ones have 0.15 to 0.4 of it, and some lie between.", "The hybrid's gaps of these glasses can miss those of real films by about 2 eV either way. Silica's is 9.9 eV against a measured 8.9 (Afanas'ev and Stesmans, 2000), and MgO's barriers on GaN are 2.3 eV for holes and 0.1 for electrons, against a measured 1.2 and 2.8 (Supardan and colleagues, 2019)."], "quench_ps": 13.8, "partly_crystallised": false, "strongest_bragg_peak_of_the_cations": 0.214, "barriers_ev": {"electrons": -0.088, "holes": 0.756}, "r2scan_gap_at_one_k_point_ev": 0.123, "largest_force_left_ev_angstrom": 0.049, "structure_from_learned_potential": {"lattice_angstrom": [[9.228, 5.328, 0.0], [-9.228, 5.328, 0.0], [0.0, 0.0, 47.522]], "sites_fractional": [["Si", 0.0038, 0.5044, 0.5763], ["Si", 0.1686, 0.8367, 0.5757], ["Si", 0.9944, 0.9969, 0.5789], ["Si", 0.1614, 0.3314, 0.5779], ["Si", 0.3339, 0.673, 0.5772], ["Si", 0.335, 0.1704, 0.5794], ["Si", 0.5022, 0.5006, 0.5777], ["Si", 0.6639, 0.8372, 0.5795], ["Si", 0.5027, 0.0077, 0.5774], ["Si", 0.6727, 0.3426, 0.5786], ["Si", 0.8379, 0.6669, 0.5707], ["Si", 0.8328, 0.1689, 0.575], ["C", 0.1686, 0.6698, 0.5628], ["C", 0.3349, 0.0052, 0.5638], ["C", 0.1648, 0.1655, 0.5652], ["C", 0.3337, 0.5021, 0.5651], ["C", 0.5008, 0.837, 0.5641], ["C", 0.5011, 0.3354, 0.5644], ["C", 0.667, 0.6699, 0.5644], ["C", 0.831, 0.9994, 0.5638], ["C", 0.668, 0.1728, 0.5634], ["C", 0.8375, 0.501, 0.5618], ["C", 0.0024, 0.838, 0.5625], ["C", 0.0002, 0.3359, 0.563], ["Si", 0.1673, 0.6671, 0.5235], ["Si", 0.3339, 0.0016, 0.5241], ["Si", 0.1663, 0.1662, 0.5248], ["Si", 0.3333, 0.5, 0.5245], ["Si", 0.5005, 0.8342, 0.5243], ["Si", 0.4996, 0.333, 0.5245], ["Si", 0.6664, 0.6674, 0.5238], ["Si", 0.8327, 0.9995, 0.5241], ["Si", 0.6665, 0.1678, 0.524], ["Si", 0.8339, 0.4994, 0.5228], ["Si", 0.0008, 0.8347, 0.5231], ["Si", 0.0002, 0.3337, 0.5236], ["C", 0.1667, 0.5, 0.5105], ["C", 0.3333, 0.8333, 0.5105], ["C", 0.1667, 1.0, 0.5105], ["C", 0.3333, 0.3333, 0.5105], ["C", 0.5, 0.6667, 0.5105], ["C", 0.5, 0.1667, 0.5105], ["C", 0.6667, 0.5, 0.5105], ["C", 0.8333, 0.8333, 0.5105], ["C", 0.6667, 1.0, 0.5105], ["C", 0.8333, 0.3333, 0.5105], ["C", 0.0, 0.6667, 0.5105], ["C", 0.0, 0.1667, 0.5105], ["Si", 0.1667, 0.5, 0.4707], ["Si", 0.3333, 0.8333, 0.4707], ["Si", 0.1667, 1.0, 0.4707], ["Si", 0.3333, 0.3333, 0.4707], ["Si", 0.5, 0.6667, 0.4707], ["Si", 0.5, 0.1667, 0.4707], ["Si", 0.6667, 0.5, 0.4707], ["Si", 0.8333, 0.8333, 0.4707], ["Si", 0.6667, 1.0, 0.4707], ["Si", 0.8333, 0.3333, 0.4707], ["Si", 0.0, 0.6667, 0.4707], ["Si", 0.0, 0.1667, 0.4707], ["C", 0.1667, 0.6667, 0.4574], ["C", 0.3333, 0.0, 0.4574], ["C", 0.1667, 0.1667, 0.4574], ["C", 0.3333, 0.5, 0.4574], ["C", 0.5, 0.8333, 0.4574], ["C", 0.5, 0.3333, 0.4574], ["C", 0.6667, 0.6667, 0.4574], ["C", 0.8333, 0.0, 0.4574], ["C", 0.6667, 0.1667, 0.4574], ["C", 0.8333, 0.5, 0.4574], ["C", 0.0, 0.8333, 0.4574], ["C", 0.0, 0.3333, 0.4574], ["Si", 0.1667, 0.6667, 0.4177], ["Si", 0.3333, 0.0, 0.4177], ["Si", 0.1667, 0.1667, 0.4177], ["Si", 0.3333, 0.5, 0.4177], ["Si", 0.5, 0.8333, 0.4177], ["Si", 0.5, 0.3333, 0.4177], ["Si", 0.6667, 0.6667, 0.4177], ["Si", 0.8333, 0.0, 0.4177], ["Si", 0.6667, 0.1667, 0.4177], ["Si", 0.8333, 0.5, 0.4177], ["Si", 0.0, 0.8333, 0.4177], ["Si", 0.0, 0.3333, 0.4177], ["C", 1.0, 0.5, 0.4046], ["C", 0.1667, 0.8333, 0.4046], ["C", 0.0, 0.0, 0.4046], ["C", 0.1667, 0.3333, 0.4046], ["C", 0.3333, 0.6667, 0.4046], ["C", 0.3333, 0.1667, 0.4046], ["C", 0.5, 0.5, 0.4046], ["C", 0.6667, 0.8333, 0.4046], ["C", 0.5, 1.0, 0.4046], ["C", 0.6667, 0.3333, 0.4046], ["C", 0.8333, 0.6667, 0.4046], ["C", 0.8333, 0.1667, 0.4046], ["Si", 1.0, 0.5, 0.3647], ["Si", 0.1667, 0.8333, 0.3647], ["Si", 0.0, 0.0, 0.3647], ["Si", 0.1667, 0.3333, 0.3647], ["Si", 0.3333, 0.6667, 0.3647], ["Si", 0.3333, 0.1667, 0.3647], ["Si", 0.5, 0.5, 0.3647], ["Si", 0.6667, 0.8333, 0.3647], ["Si", 0.5, 1.0, 0.3647], ["Si", 0.6667, 0.3333, 0.3647], ["Si", 0.8333, 0.6667, 0.3647], ["Si", 0.8333, 0.1667, 0.3647], ["C", 0.1667, 0.6667, 0.3515], ["C", 0.3333, 0.0, 0.3515], ["C", 0.1667, 0.1667, 0.3515], ["C", 0.3333, 0.5, 0.3515], ["C", 0.5, 0.8333, 0.3515], ["C", 0.5, 0.3333, 0.3515], ["C", 0.6667, 0.6667, 0.3515], ["C", 0.8333, 0.0, 0.3515], ["C", 0.6667, 0.1667, 0.3515], ["C", 0.8333, 0.5, 0.3515], ["C", 0.0, 0.8333, 0.3515], ["C", 0.0, 0.3333, 0.3515], ["H", 0.1667, 0.6667, 0.3289], ["H", 0.3333, 0.0, 0.3289], ["H", 0.1667, 0.1667, 0.3289], ["H", 0.3333, 0.5, 0.3289], ["H", 0.5, 0.8333, 0.3289], ["H", 0.5, 0.3333, 0.3289], ["H", 0.6667, 0.6667, 0.3289], ["H", 0.8333, 0.0, 0.3289], ["H", 0.6667, 0.1667, 0.3289], ["H", 0.8333, 0.5, 0.3289], ["H", 0.0, 0.8333, 0.3289], ["H", 0.0, 0.3333, 0.3289], ["Si", 0.9984, 0.5017, 0.9969], ["Si", 0.1806, 0.8429, 0.9968], ["Si", 0.9974, 0.0082, 0.9997], ["Si", 0.1635, 0.3339, 0.9972], ["Si", 0.3383, 0.6724, 0.9985], ["Si", 0.3365, 0.1709, 0.0008], ["Si", 0.4967, 0.4975, 0.0006], ["Si", 0.6698, 0.8363, 0.9988], ["Si", 0.5352, 0.02, 0.0003], ["Si", 0.6611, 0.3377, 0.0013], ["Si", 0.8309, 0.6711, 0.9956], ["Si", 0.8087, 0.159, 0.001], ["C", 0.1694, 0.6698, 0.0116], ["C", 0.3467, 0.0066, 0.0121], ["C", 0.1668, 0.1704, 0.0128], ["C", 0.3307, 0.502, 0.0124], ["C", 0.5042, 0.8373, 0.0126], ["C", 0.4986, 0.3378, 0.0156], ["C", 0.6652, 0.6676, 0.0124], ["C", 0.8306, 0.0016, 0.014], ["C", 0.6687, 0.1837, 0.0181], ["C", 0.8329, 0.5058, 0.0118], ["C", 0.0038, 0.8391, 0.0106], ["C", 0.9933, 0.3299, 0.011], ["Si", 0.167, 0.6672, 0.0517], ["Si", 0.3363, 0.0011, 0.0521], ["Si", 0.1668, 0.1674, 0.0525], ["Si", 0.3324, 0.5003, 0.0523], ["Si", 0.5002, 0.8337, 0.0525], ["Si", 0.4998, 0.3337, 0.0538], ["Si", 0.667, 0.6669, 0.0522], ["Si", 0.833, 1.0, 0.053], ["Si", 0.6668, 0.1693, 0.0553], ["Si", 0.8336, 0.5014, 0.0518], ["Si", 0.0005, 0.8336, 0.0513], ["Si", 0.9984, 0.3324, 0.0516], ["C", 0.1667, 0.5, 0.0661], ["C", 0.3333, 0.8333, 0.0661], ["C", 0.1667, 1.0, 0.0661], ["C", 0.3333, 0.3333, 0.0661], ["C", 0.5, 0.6667, 0.0661], ["C", 0.5, 0.1667, 0.0661], ["C", 0.6667, 0.5, 0.0661], ["C", 0.8333, 0.8333, 0.0661], ["C", 0.6667, 1.0, 0.0661], ["C", 0.8333, 0.3333, 0.0661], ["C", 0.0, 0.6667, 0.0661], ["C", 0.0, 0.1667, 0.0661], ["Si", 0.1667, 0.5, 0.106], ["Si", 0.3333, 0.8333, 0.106], ["Si", 0.1667, 1.0, 0.106], ["Si", 0.3333, 0.3333, 0.106], ["Si", 0.5, 0.6667, 0.106], ["Si", 0.5, 0.1667, 0.106], ["Si", 0.6667, 0.5, 0.106], ["Si", 0.8333, 0.8333, 0.106], ["Si", 0.6667, 1.0, 0.106], ["Si", 0.8333, 0.3333, 0.106], ["Si", 0.0, 0.6667, 0.106], ["Si", 0.0, 0.1667, 0.106], ["C", 0.1667, 0.6667, 0.1192], ["C", 0.3333, 0.0, 0.1192], ["C", 0.1667, 0.1667, 0.1192], ["C", 0.3333, 0.5, 0.1192], ["C", 0.5, 0.8333, 0.1192], ["C", 0.5, 0.3333, 0.1192], ["C", 0.6667, 0.6667, 0.1192], ["C", 0.8333, 0.0, 0.1192], ["C", 0.6667, 0.1667, 0.1192], ["C", 0.8333, 0.5, 0.1192], ["C", 0.0, 0.8333, 0.1192], ["C", 0.0, 0.3333, 0.1192], ["Si", 0.1667, 0.6667, 0.159], ["Si", 0.3333, 0.0, 0.159], ["Si", 0.1667, 0.1667, 0.159], ["Si", 0.3333, 0.5, 0.159], ["Si", 0.5, 0.8333, 0.159], ["Si", 0.5, 0.3333, 0.159], ["Si", 0.6667, 0.6667, 0.159], ["Si", 0.8333, 0.0, 0.159], ["Si", 0.6667, 0.1667, 0.159], ["Si", 0.8333, 0.5, 0.159], ["Si", 0.0, 0.8333, 0.159], ["Si", 0.0, 0.3333, 0.159], ["C", 1.0, 0.5, 0.1721], ["C", 0.1667, 0.8333, 0.1721], ["C", 0.0, 0.0, 0.1721], ["C", 0.1667, 0.3333, 0.1721], ["C", 0.3333, 0.6667, 0.1721], ["C", 0.3333, 0.1667, 0.1721], ["C", 0.5, 0.5, 0.1721], ["C", 0.6667, 0.8333, 0.1721], ["C", 0.5, 1.0, 0.1721], ["C", 0.6667, 0.3333, 0.1721], ["C", 0.8333, 0.6667, 0.1721], ["C", 0.8333, 0.1667, 0.1721], ["Si", 1.0, 0.5, 0.2119], ["Si", 0.1667, 0.8333, 0.2119], ["Si", 0.0, 0.0, 0.2119], ["Si", 0.1667, 0.3333, 0.2119], ["Si", 0.3333, 0.6667, 0.2119], ["Si", 0.3333, 0.1667, 0.2119], ["Si", 0.5, 0.5, 0.2119], ["Si", 0.6667, 0.8333, 0.2119], ["Si", 0.5, 1.0, 0.2119], ["Si", 0.6667, 0.3333, 0.2119], ["Si", 0.8333, 0.6667, 0.2119], ["Si", 0.8333, 0.1667, 0.2119], ["C", 0.1667, 0.6667, 0.2252], ["C", 0.3333, 0.0, 0.2252], ["C", 0.1667, 0.1667, 0.2252], ["C", 0.3333, 0.5, 0.2252], ["C", 0.5, 0.8333, 0.2252], ["C", 0.5, 0.3333, 0.2252], ["C", 0.6667, 0.6667, 0.2252], ["C", 0.8333, 0.0, 0.2252], ["C", 0.6667, 0.1667, 0.2252], ["C", 0.8333, 0.5, 0.2252], ["C", 0.0, 0.8333, 0.2252], ["C", 0.0, 0.3333, 0.2252], ["H", 0.1667, 0.6667, 0.2477], ["H", 0.3333, 0.0, 0.2477], ["H", 0.1667, 0.1667, 0.2477], ["H", 0.3333, 0.5, 0.2477], ["H", 0.5, 0.8333, 0.2477], ["H", 0.5, 0.3333, 0.2477], ["H", 0.6667, 0.6667, 0.2477], ["H", 0.8333, 0.0, 0.2477], ["H", 0.6667, 0.1667, 0.2477], ["H", 0.8333, 0.5, 0.2477], ["H", 0.0, 0.8333, 0.2477], ["H", 0.0, 0.3333, 0.2477], ["Y", 0.127, 0.7085, 0.8732], ["Y", 0.379, 0.0128, 0.8222], ["O", 0.3379, 0.1757, 0.6142], ["O", 0.6712, 0.5758, 0.6652], ["Y", 0.5306, 0.2689, 0.8845], ["O", 0.514, 0.5093, 0.6125], ["O", 0.7043, 0.0196, 0.8027], ["O", 0.2246, 0.2872, 0.7684], ["Y", 0.1685, 0.5054, 0.9349], ["Y", 0.3254, 0.4867, 0.6363], ["Y", 0.4332, 0.5477, 0.8687], ["O", 0.9677, 0.015, 0.7491], ["Y", 0.9337, 0.0213, 0.7011], ["Ga", 0.018, 0.9151, 0.8259], ["Y", 0.5344, 0.6301, 0.6925], ["N", 0.3594, 0.2, 0.9183], ["N", 0.9384, 0.7237, 0.839], ["O", 0.9929, 0.2914, 0.9122], ["Y", 0.8489, 0.3312, 0.6387], ["O", 0.4754, 0.0618, 0.8637], ["O", 0.3372, 0.1276, 0.7318], ["O", 0.6737, 0.8321, 0.9644], ["N", 0.753, 0.3701, 0.8981], ["O", 0.0092, 0.2766, 0.809], ["Y", 0.2781, 0.9367, 0.7039], ["O", 0.5411, 0.775, 0.8414], ["N", 0.3087, 0.5119, 0.8181], ["N", 0.1985, 0.0561, 0.8148], ["Y", 0.8218, 0.0621, 0.9384], ["N", 0.6763, 0.0759, 0.9725], ["Y", 0.8103, 0.4764, 0.94], ["O", 0.4494, 0.7595, 0.78], ["Y", 0.6065, 0.9677, 0.8714], ["Y", 0.142, 0.6793, 0.643], ["O", 0.3058, 0.9081, 0.6594], ["N", 0.3597, 0.6546, 0.6701], ["N", 0.6623, 0.836, 0.6164], ["N", 0.211, 0.8661, 0.9619], ["N", 0.9973, 0.4963, 0.9618], ["Y", 0.698, 0.1512, 0.7008], ["O", 0.1098, 0.7002, 0.7095], ["Y", 0.8496, 0.5578, 0.6878], ["Ga", 0.8672, 0.1247, 0.8278], ["Ga", 0.1279, 0.4092, 0.838], ["N", 0.6961, 0.3191, 0.6748], ["N", 0.1366, 0.0461, 0.6863], ["O", 0.8077, 0.4597, 0.7969], ["Y", 0.1614, 0.9946, 0.6411], ["O", 0.9616, 0.9975, 0.9086], ["O", 0.3305, 0.6808, 0.6121], ["Y", 0.1731, 0.5232, 0.7048], ["Y", 0.6898, 0.5386, 0.8202], ["N", 0.8677, 0.9502, 0.8371], ["O", 0.791, 0.0584, 0.6656], ["Y", 0.3164, 0.3005, 0.8196], ["O", 0.0123, 0.4838, 0.6702], ["O", 0.6888, 0.7122, 0.7903], ["O", 0.0852, 0.5059, 0.752], ["Y", 0.8345, 0.7709, 0.7536], ["Y", 0.6598, 0.3345, 0.7644], ["Ga", 0.4146, 0.2579, 0.9548], ["Y", 0.1827, 0.0541, 0.7664], ["O", 0.3433, 0.483, 0.9108], ["N", 0.2532, 0.7791, 0.8293], ["O", 0.5182, 0.4166, 0.7866], ["N", 0.5092, 0.4063, 0.8497], ["O", 0.0641, 0.2723, 0.7122], ["N", 0.6976, 0.3746, 0.6133], ["Y", 0.0229, 0.8642, 0.9418], ["Y", 0.0332, 0.6352, 0.8077], ["O", 0.3601, 0.6804, 0.9632], ["O", 0.3761, 0.5135, 0.7249], ["N", 0.7594, 0.201, 0.7457], ["N", 0.9703, 0.9682, 0.6149], ["O", 0.1507, 0.3313, 0.6119], ["Y", 0.7827, 0.7007, 0.6282], ["Y", 0.1696, 0.231, 0.9044], ["O", 0.6143, 0.9446, 0.9149], ["O", 0.3822, 0.3855, 0.6714], ["O", 0.8364, 0.166, 0.6096], ["O", 0.6284, 0.3189, 0.9671], ["Ga", 0.0241, 0.64, 0.7451], ["N", 0.8192, 0.6732, 0.9597], ["Y", 0.3954, 0.8833, 0.9378], ["O", 0.1992, 0.3056, 0.86], ["Ga", 0.8944, 0.3409, 0.8825], ["O", 0.9865, 0.7404, 0.9026], ["O", 0.9841, 0.0245, 0.9657], ["O", 0.8046, 0.1633, 0.861], ["Ga", 0.6946, 0.8486, 0.8145], ["O", 0.2783, 0.7264, 0.9065], ["Y", 0.5684, 0.9871, 0.7621], ["Y", 0.8581, 0.8099, 0.8796], ["O", 0.1708, 0.3384, 0.9632], ["O", 0.5087, 0.0153, 0.6111], ["Y", 0.4015, 0.5284, 0.771], ["O", 0.8166, 0.5563, 0.7353], ["N", 0.0515, 0.7904, 0.7694], ["O", 0.9674, 0.7294, 0.654], ["O", 0.4868, 0.1098, 0.7824], ["Ga", 0.8302, 0.0112, 0.629], ["Y", 0.994, 0.2637, 0.7595], ["Y", 0.4893, 0.8691, 0.6431], ["O", 0.0097, 0.5106, 0.6104], ["Ga", 0.3698, 0.7095, 0.8165], ["O", 0.6379, 0.6842, 0.8932], ["Y", 0.5607, 0.6482, 0.937], ["Y", 0.273, 0.2652, 0.7097], ["N", 0.0335, 0.4857, 0.8576], ["Y", 0.5373, 0.3365, 0.6459], ["O", 0.486, 0.4696, 0.9662], ["O", 0.7468, 0.7952, 0.7128], ["O", 0.1587, 0.8333, 0.6093], ["O", 0.4982, 0.9689, 0.7152]]}, "structure_after_r2scan": {"lattice_angstrom": [[9.228, 5.328, 0.0], [-9.228, 5.328, 0.0], [0.0, 0.0, 47.522]], "sites_fractional": [["Si", 0.0029, 0.4991, 0.576], ["Si", 0.1673, 0.8299, 0.576], ["Si", 0.9923, 0.9926, 0.579], ["Si", 0.1587, 0.326, 0.5777], ["Si", 0.3318, 0.667, 0.5774], ["Si", 0.3312, 0.1635, 0.5791], ["Si", 0.4965, 0.4928, 0.5775], ["Si", 0.6618, 0.831, 0.5796], ["Si", 0.5009, 0.0024, 0.5783], ["Si", 0.6697, 0.3409, 0.579], ["Si", 0.8369, 0.6655, 0.5662], ["Si", 0.8307, 0.1626, 0.5756], ["C", 0.1673, 0.6648, 0.5628], ["C", 0.3331, 0.9996, 0.5642], ["C", 0.1629, 0.161, 0.565], ["C", 0.3314, 0.4976, 0.5649], ["C", 0.499, 0.8325, 0.5644], ["C", 0.4979, 0.3299, 0.5644], ["C", 0.6657, 0.664, 0.5649], ["C", 0.829, 0.9946, 0.5638], ["C", 0.6667, 0.1699, 0.5644], ["C", 0.8362, 0.4987, 0.5621], ["C", 0.0022, 0.8344, 0.5625], ["C", 0.9972, 0.3303, 0.563], ["Si", 0.1677, 0.6664, 0.5236], ["Si", 0.334, 0.0004, 0.5244], ["Si", 0.1657, 0.1655, 0.5248], ["Si", 0.3324, 0.4988, 0.5245], ["Si", 0.5002, 0.834, 0.5245], ["Si", 0.4986, 0.3314, 0.5245], ["Si", 0.6655, 0.6664, 0.5231], ["Si", 0.8323, 0.9992, 0.5242], ["Si", 0.6659, 0.1672, 0.5245], ["Si", 0.8339, 0.4984, 0.5224], ["Si", 0.0018, 0.8351, 0.5226], ["Si", 0.9998, 0.3327, 0.5237], ["C", 0.1667, 0.5, 0.5105], ["C", 0.3333, 0.8333, 0.5105], ["C", 0.1667, 1.0, 0.5105], ["C", 0.3333, 0.3333, 0.5105], ["C", 0.5, 0.6667, 0.5105], ["C", 0.5, 0.1667, 0.5105], ["C", 0.6667, 0.5, 0.5105], ["C", 0.8333, 0.8333, 0.5105], ["C", 0.6667, 1.0, 0.5105], ["C", 0.8333, 0.3333, 0.5105], ["C", 0.0, 0.6667, 0.5105], ["C", 0.0, 0.1667, 0.5105], ["Si", 0.1667, 0.5, 0.4707], ["Si", 0.3333, 0.8333, 0.4707], ["Si", 0.1667, 1.0, 0.4707], ["Si", 0.3333, 0.3333, 0.4707], ["Si", 0.5, 0.6667, 0.4707], ["Si", 0.5, 0.1667, 0.4707], ["Si", 0.6667, 0.5, 0.4707], ["Si", 0.8333, 0.8333, 0.4707], ["Si", 0.6667, 1.0, 0.4707], ["Si", 0.8333, 0.3333, 0.4707], ["Si", 0.0, 0.6667, 0.4707], ["Si", 0.0, 0.1667, 0.4707], ["C", 0.1667, 0.6667, 0.4574], ["C", 0.3333, 0.0, 0.4574], ["C", 0.1667, 0.1667, 0.4574], ["C", 0.3333, 0.5, 0.4574], ["C", 0.5, 0.8333, 0.4574], ["C", 0.5, 0.3333, 0.4574], ["C", 0.6667, 0.6667, 0.4574], ["C", 0.8333, 0.0, 0.4574], ["C", 0.6667, 0.1667, 0.4574], ["C", 0.8333, 0.5, 0.4574], ["C", 0.0, 0.8333, 0.4574], ["C", 0.0, 0.3333, 0.4574], ["Si", 0.1667, 0.6667, 0.4177], ["Si", 0.3333, 0.0, 0.4177], ["Si", 0.1667, 0.1667, 0.4177], ["Si", 0.3333, 0.5, 0.4177], ["Si", 0.5, 0.8333, 0.4177], ["Si", 0.5, 0.3333, 0.4177], ["Si", 0.6667, 0.6667, 0.4177], ["Si", 0.8333, 0.0, 0.4177], ["Si", 0.6667, 0.1667, 0.4177], ["Si", 0.8333, 0.5, 0.4177], ["Si", 0.0, 0.8333, 0.4177], ["Si", 0.0, 0.3333, 0.4177], ["C", 1.0, 0.5, 0.4046], ["C", 0.1667, 0.8333, 0.4046], ["C", 0.0, 0.0, 0.4046], ["C", 0.1667, 0.3333, 0.4046], ["C", 0.3333, 0.6667, 0.4046], ["C", 0.3333, 0.1667, 0.4046], ["C", 0.5, 0.5, 0.4046], ["C", 0.6667, 0.8333, 0.4046], ["C", 0.5, 1.0, 0.4046], ["C", 0.6667, 0.3333, 0.4046], ["C", 0.8333, 0.6667, 0.4046], ["C", 0.8333, 0.1667, 0.4046], ["Si", 1.0, 0.5, 0.3647], ["Si", 0.1667, 0.8333, 0.3647], ["Si", 0.0, 0.0, 0.3647], ["Si", 0.1667, 0.3333, 0.3647], ["Si", 0.3333, 0.6667, 0.3647], ["Si", 0.3333, 0.1667, 0.3647], ["Si", 0.5, 0.5, 0.3647], ["Si", 0.6667, 0.8333, 0.3647], ["Si", 0.5, 1.0, 0.3647], ["Si", 0.6667, 0.3333, 0.3647], ["Si", 0.8333, 0.6667, 0.3647], ["Si", 0.8333, 0.1667, 0.3647], ["C", 0.1667, 0.6667, 0.3515], ["C", 0.3333, 0.0, 0.3515], ["C", 0.1667, 0.1667, 0.3515], ["C", 0.3333, 0.5, 0.3515], ["C", 0.5, 0.8333, 0.3515], ["C", 0.5, 0.3333, 0.3515], ["C", 0.6667, 0.6667, 0.3515], ["C", 0.8333, 0.0, 0.3515], ["C", 0.6667, 0.1667, 0.3515], ["C", 0.8333, 0.5, 0.3515], ["C", 0.0, 0.8333, 0.3515], ["C", 0.0, 0.3333, 0.3515], ["H", 0.1667, 0.6667, 0.3289], ["H", 0.3333, 0.0, 0.3289], ["H", 0.1667, 0.1667, 0.3289], ["H", 0.3333, 0.5, 0.3289], ["H", 0.5, 0.8333, 0.3289], ["H", 0.5, 0.3333, 0.3289], ["H", 0.6667, 0.6667, 0.3289], ["H", 0.8333, 0.0, 0.3289], ["H", 0.6667, 0.1667, 0.3289], ["H", 0.8333, 0.5, 0.3289], ["H", 0.0, 0.8333, 0.3289], ["H", 0.0, 0.3333, 0.3289], ["Si", 0.9958, 0.5013, 0.9971], ["Si", 0.1769, 0.8396, 0.9974], ["Si", 0.9975, 0.0047, 0.9993], ["Si", 0.1639, 0.3325, 0.9976], ["Si", 0.3355, 0.6685, 0.9982], ["Si", 0.3355, 0.1686, 0.0008], ["Si", 0.4965, 0.4955, 1.0], ["Si", 0.6695, 0.8308, 0.9994], ["Si", 0.5314, 0.0144, 0.0004], ["Si", 0.6603, 0.3354, 0.0012], ["Si", 0.8315, 0.6676, 0.9978], ["Si", 0.8098, 0.1564, 0.0012], ["C", 0.1677, 0.6669, 0.0115], ["C", 0.3449, 0.0036, 0.012], ["C", 0.1652, 0.1677, 0.0125], ["C", 0.3307, 0.5004, 0.0121], ["C", 0.5027, 0.8327, 0.0122], ["C", 0.4976, 0.3356, 0.0151], ["C", 0.664, 0.6635, 0.0129], ["C", 0.8305, 0.9986, 0.0137], ["C", 0.6669, 0.1802, 0.0175], ["C", 0.8318, 0.5013, 0.0125], ["C", 0.0028, 0.8368, 0.0113], ["C", 0.9925, 0.3278, 0.0108], ["Si", 0.1667, 0.6664, 0.0519], ["Si", 0.3365, 0.0007, 0.0524], ["Si", 0.1668, 0.167, 0.0525], ["Si", 0.3327, 0.5001, 0.0523], ["Si", 0.4998, 0.8329, 0.0526], ["Si", 0.4998, 0.3337, 0.0537], ["Si", 0.6664, 0.6658, 0.0526], ["Si", 0.8332, 0.9997, 0.0531], ["Si", 0.6668, 0.169, 0.0551], ["Si", 0.8332, 0.5005, 0.0524], ["Si", 0.0006, 0.8337, 0.0518], ["Si", 0.9982, 0.3323, 0.0519], ["C", 0.1667, 0.5, 0.0661], ["C", 0.3333, 0.8333, 0.0661], ["C", 0.1667, 1.0, 0.0661], ["C", 0.3333, 0.3333, 0.0661], ["C", 0.5, 0.6667, 0.0661], ["C", 0.5, 0.1667, 0.0661], ["C", 0.6667, 0.5, 0.0661], ["C", 0.8333, 0.8333, 0.0661], ["C", 0.6667, 1.0, 0.0661], ["C", 0.8333, 0.3333, 0.0661], ["C", 0.0, 0.6667, 0.0661], ["C", 0.0, 0.1667, 0.0661], ["Si", 0.1667, 0.5, 0.106], ["Si", 0.3333, 0.8333, 0.106], ["Si", 0.1667, 1.0, 0.106], ["Si", 0.3333, 0.3333, 0.106], ["Si", 0.5, 0.6667, 0.106], ["Si", 0.5, 0.1667, 0.106], ["Si", 0.6667, 0.5, 0.106], ["Si", 0.8333, 0.8333, 0.106], ["Si", 0.6667, 1.0, 0.106], ["Si", 0.8333, 0.3333, 0.106], ["Si", 0.0, 0.6667, 0.106], ["Si", 0.0, 0.1667, 0.106], ["C", 0.1667, 0.6667, 0.1192], ["C", 0.3333, 0.0, 0.1192], ["C", 0.1667, 0.1667, 0.1192], ["C", 0.3333, 0.5, 0.1192], ["C", 0.5, 0.8333, 0.1192], ["C", 0.5, 0.3333, 0.1192], ["C", 0.6667, 0.6667, 0.1192], ["C", 0.8333, 0.0, 0.1192], ["C", 0.6667, 0.1667, 0.1192], ["C", 0.8333, 0.5, 0.1192], ["C", 0.0, 0.8333, 0.1192], ["C", 0.0, 0.3333, 0.1192], ["Si", 0.1667, 0.6667, 0.159], ["Si", 0.3333, 0.0, 0.159], ["Si", 0.1667, 0.1667, 0.159], ["Si", 0.3333, 0.5, 0.159], ["Si", 0.5, 0.8333, 0.159], ["Si", 0.5, 0.3333, 0.159], ["Si", 0.6667, 0.6667, 0.159], ["Si", 0.8333, 0.0, 0.159], ["Si", 0.6667, 0.1667, 0.159], ["Si", 0.8333, 0.5, 0.159], ["Si", 0.0, 0.8333, 0.159], ["Si", 0.0, 0.3333, 0.159], ["C", 1.0, 0.5, 0.1721], ["C", 0.1667, 0.8333, 0.1721], ["C", 0.0, 0.0, 0.1721], ["C", 0.1667, 0.3333, 0.1721], ["C", 0.3333, 0.6667, 0.1721], ["C", 0.3333, 0.1667, 0.1721], ["C", 0.5, 0.5, 0.1721], ["C", 0.6667, 0.8333, 0.1721], ["C", 0.5, 1.0, 0.1721], ["C", 0.6667, 0.3333, 0.1721], ["C", 0.8333, 0.6667, 0.1721], ["C", 0.8333, 0.1667, 0.1721], ["Si", 1.0, 0.5, 0.2119], ["Si", 0.1667, 0.8333, 0.2119], ["Si", 0.0, 0.0, 0.2119], ["Si", 0.1667, 0.3333, 0.2119], ["Si", 0.3333, 0.6667, 0.2119], ["Si", 0.3333, 0.1667, 0.2119], ["Si", 0.5, 0.5, 0.2119], ["Si", 0.6667, 0.8333, 0.2119], ["Si", 0.5, 1.0, 0.2119], ["Si", 0.6667, 0.3333, 0.2119], ["Si", 0.8333, 0.6667, 0.2119], ["Si", 0.8333, 0.1667, 0.2119], ["C", 0.1667, 0.6667, 0.2252], ["C", 0.3333, 0.0, 0.2252], ["C", 0.1667, 0.1667, 0.2252], ["C", 0.3333, 0.5, 0.2252], ["C", 0.5, 0.8333, 0.2252], ["C", 0.5, 0.3333, 0.2252], ["C", 0.6667, 0.6667, 0.2252], ["C", 0.8333, 0.0, 0.2252], ["C", 0.6667, 0.1667, 0.2252], ["C", 0.8333, 0.5, 0.2252], ["C", 0.0, 0.8333, 0.2252], ["C", 0.0, 0.3333, 0.2252], ["H", 0.1667, 0.6667, 0.2477], ["H", 0.3333, 0.0, 0.2477], ["H", 0.1667, 0.1667, 0.2477], ["H", 0.3333, 0.5, 0.2477], ["H", 0.5, 0.8333, 0.2477], ["H", 0.5, 0.3333, 0.2477], ["H", 0.6667, 0.6667, 0.2477], ["H", 0.8333, 0.0, 0.2477], ["H", 0.6667, 0.1667, 0.2477], ["H", 0.8333, 0.5, 0.2477], ["H", 0.0, 0.8333, 0.2477], ["H", 0.0, 0.3333, 0.2477], ["Y", 0.0974, 0.6609, 0.8725], ["Y", 0.3671, 0.965, 0.8226], ["O", 0.3319, 0.1638, 0.614], ["O", 0.6564, 0.5509, 0.6649], ["Y", 0.5202, 0.2249, 0.8842], ["O", 0.5056, 0.4974, 0.6123], ["O", 0.6813, 0.9756, 0.8034], ["O", 0.2097, 0.2483, 0.7678], ["Y", 0.152, 0.4836, 0.9343], ["Y", 0.3181, 0.4681, 0.6367], ["Y", 0.4162, 0.5061, 0.8682], ["O", 0.9562, 0.9788, 0.7496], ["Y", 0.9191, 0.9893, 0.7019], ["Ga", 0.002, 0.8714, 0.8253], ["Y", 0.5197, 0.6016, 0.6933], ["N", 0.358, 0.1814, 0.9184], ["N", 0.9242, 0.6805, 0.8393], ["O", 0.9793, 0.2547, 0.9145], ["Y", 0.8396, 0.3193, 0.6377], ["O", 0.4609, 0.0126, 0.8649], ["O", 0.3278, 0.0969, 0.7317], ["O", 0.6768, 0.8198, 0.965], ["N", 0.7389, 0.3228, 0.9002], ["O", 0.9882, 0.2297, 0.8098], ["Y", 0.2652, 0.9057, 0.7038], ["O", 0.5195, 0.7277, 0.8406], ["N", 0.2891, 0.4645, 0.8181], ["N", 0.1873, 0.0129, 0.8156], ["Y", 0.8087, 0.0352, 0.9388], ["N", 0.6751, 0.0672, 0.9727], ["Y", 0.8003, 0.4724, 0.9369], ["O", 0.4321, 0.7164, 0.7801], ["Y", 0.5865, 0.9097, 0.8732], ["Y", 0.135, 0.6607, 0.6431], ["O", 0.298, 0.8878, 0.6594], ["N", 0.3495, 0.6323, 0.6708], ["N", 0.6571, 0.8184, 0.6162], ["N", 0.2048, 0.8619, 0.9623], ["N", 0.9878, 0.4978, 0.9614], ["Y", 0.6841, 0.1194, 0.7003], ["O", 0.0952, 0.6685, 0.7094], ["Y", 0.8365, 0.531, 0.6875], ["Ga", 0.8446, 0.0774, 0.8285], ["Ga", 0.1098, 0.3617, 0.8383], ["N", 0.6823, 0.2908, 0.6743], ["N", 0.1213, 0.0127, 0.6869], ["O", 0.7935, 0.4167, 0.7971], ["Y", 0.1543, 0.9781, 0.6409], ["O", 0.9527, 0.9639, 0.9074], ["O", 0.3259, 0.6683, 0.6125], ["Y", 0.1581, 0.4903, 0.7048], ["Y", 0.6774, 0.4986, 0.8201], ["N", 0.8478, 0.9021, 0.836], ["O", 0.7721, 0.0199, 0.6665], ["Y", 0.3064, 0.2576, 0.8207], ["O", 0.0033, 0.4581, 0.6696], ["O", 0.67, 0.6674, 0.7897], ["O", 0.0673, 0.4688, 0.7519], ["Y", 0.8211, 0.7362, 0.7537], ["Y", 0.6434, 0.2899, 0.7648], ["Ga", 0.4188, 0.2532, 0.9544], ["Y", 0.1736, 0.0184, 0.7669], ["O", 0.3254, 0.4613, 0.9106], ["N", 0.2331, 0.7316, 0.8297], ["O", 0.5024, 0.3702, 0.7875], ["N", 0.5015, 0.3689, 0.8507], ["O", 0.0497, 0.2384, 0.7126], ["N", 0.6971, 0.385, 0.6136], ["Y", 0.0123, 0.8436, 0.9414], ["Y", 0.0197, 0.5964, 0.8062], ["O", 0.3511, 0.6738, 0.9624], ["O", 0.3618, 0.4795, 0.7253], ["N", 0.7443, 0.1597, 0.7456], ["N", 0.9678, 0.9568, 0.6146], ["O", 0.1454, 0.3216, 0.6116], ["Y", 0.7605, 0.6591, 0.6275], ["Y", 0.1582, 0.2023, 0.9058], ["O", 0.5892, 0.9, 0.9175], ["O", 0.3684, 0.3576, 0.6714], ["O", 0.8312, 0.1516, 0.6104], ["O", 0.6301, 0.3168, 0.9668], ["Ga", 0.0077, 0.6034, 0.7446], ["N", 0.8195, 0.6629, 0.962], ["Y", 0.3738, 0.8709, 0.9358], ["O", 0.1878, 0.2641, 0.8611], ["Ga", 0.8785, 0.2923, 0.8838], ["O", 0.9496, 0.6846, 0.9047], ["O", 0.9835, 0.0133, 0.9649], ["O", 0.7856, 0.1099, 0.8632], ["Ga", 0.6726, 0.8033, 0.8138], ["O", 0.2538, 0.7029, 0.9068], ["Y", 0.5531, 0.9444, 0.7612], ["Y", 0.8412, 0.7737, 0.8795], ["O", 0.1661, 0.3344, 0.9636], ["O", 0.507, 0.0062, 0.6122], ["Y", 0.3881, 0.485, 0.7715], ["O", 0.8022, 0.5206, 0.735], ["N", 0.0365, 0.7522, 0.7696], ["O", 0.9487, 0.6945, 0.6528], ["O", 0.4685, 0.0634, 0.7821], ["Ga", 0.8234, 0.9911, 0.6292], ["Y", 0.9798, 0.2257, 0.7599], ["Y", 0.4847, 0.8507, 0.6433], ["O", 0.0039, 0.4991, 0.6101], ["Ga", 0.3493, 0.6622, 0.8162], ["O", 0.617, 0.6727, 0.892], ["Y", 0.5277, 0.6466, 0.9356], ["Y", 0.2593, 0.2329, 0.7103], ["N", 0.0212, 0.4374, 0.8601], ["Y", 0.5229, 0.3103, 0.646], ["O", 0.4868, 0.4715, 0.9652], ["O", 0.7335, 0.7612, 0.7135], ["O", 0.1531, 0.8199, 0.6096], ["O", 0.4847, 0.9357, 0.7149]]}, "definitions": "The barrier for holes is the channel's valence edge less the insulator's, and that for electrons is the insulator's conduction edge less the channel's. By our own rule, the glass's valence edge passes over one filled level for every 20 anions, which in oxides usually puts it 0.2 to 0.7 eV under the highest, and with nitrogen can put it further. Its conduction edge passes over up to as many empty levels that are spread over fewer than ten atoms.", "run_times": ["r²SCAN and HSE06 on the channel's crystal (8 atoms): 8 s on 16 vCPUs (Intel Xeon).", "melt, quench and vibrations of the glass with PET-MAD, 6 runs (106 atoms): 1,852 to 4,318 s each on 4 vCPUs (AMD EPYC).", "r²SCAN relaxation of the glass in the DFT code, 6 runs (106 atoms): 170 to 486 s each on 16 vCPUs (Intel Xeon).", "levels of the glass in the DFT code, once with HSE06 and twice with dielectric-dependent PBE0, 6 runs (106 atoms): 339 to 698 s each on 16 vCPUs (Intel Xeon).", "melt and quench of the insulator on the channel with PET-MAD, 10 runs (282 atoms): 1,241 to 2,093 s each on 16 vCPUs (AMD EPYC).", "r²SCAN relaxation of the stack in the DFT code, 10 runs (378 atoms): 230 to 674 s each on 16 vCPUs (Intel Xeon)."]}